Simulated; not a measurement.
{"formula": "Ag2VO2(PO4)", "space_group": "C2/m", "property": "quasiparticle band gap", "method": {"name": "G₀W₀ from r²SCAN with the DFT code's correction for the incomplete basis, without phonons or spin–orbit coupling, but for the values that name the coupling", "program": "The DFT code, with the basis correction from", "known_error": "In our tests on 28 compounds of Ti, V or Cr, G₀W₀ from r²SCAN with the basis correction and the self-energy's diagonal alone missed 9 measured band gaps by 0.3 eV on average (by 6% in the median) and by 0.9 at worst, and was too wide in 7 and too narrow in 2. It lay from 0.27 eV below to 2.61 eV above the 19 measured optical gaps, which excitons can lower, and differed from them by 32% in the median. Spin–orbit coupling was included in 24 of those tests."}, "notes": ["For the gap with spin–orbit coupling, each band edge is moved as the coupling moves it in r²SCAN.", "Excitons absorb light below this gap: by some tens of meV in a covalent semiconductor, by up to several tenths of an eV in an oxide, and by 1 to 4 eV where molecular ions or separate groups, such as NO₂⁻ or VO₄³⁻, hold them.", "Coordinates of k are in the reciprocal axes of the conventional cell."], "caution": "Some of these results are doubtful; see the notes after them.", "values": {"band_gap_eV": 3.8, "gap_type": "indirect, but nearly direct", "valence_top_at": "zone-boundary point k = (1, 0, −0.5)", "conduction_bottom_at": "zone-boundary point k = (0.5, 0.5, 0)", "least_direct_gap_eV": 3.84, "least_direct_gap_at": "near k = (0, 0.4, 0)", "numerical_error_eV": 0.25, "quasiparticle_weight_at_valence_top": 0.74, "quasiparticle_weight_at_conduction_bottom": 0.7, "gap_between_the_same_states_in_r²SCAN_eV": 2.05, "gap_between_the_same_states_with_bare_exchange_eV": 14.8, "band_gap_with_spin_orbit_eV": 3.77, "least_direct_gap_with_spin_orbit_eV": 3.8}, "structure": {"cell": {"a": 12.331, "b": 6.251, "c": 6.332, "beta": 90.43}, "sites": [["Ag", "8j", 0.1184, 0.2443, 0.1167], ["V", "4i", 0.3838, 0, 0.4111], ["P", "4i", 0.1523, 0, 0.6488], ["O", "4i", 0.0945, 0, 0.8614], ["O", "4i", 0.2769, 0, 0.678], ["O", "4i", 0.2979, 0, 0.2153], ["O", "4i", 0.4934, 0, 0.7062], ["O", "8j", 0.1186, 0.1983, 0.519]], "relaxed_in": "r²SCAN", "starting_structure": "a measured one from the Crystallography Open Database"}, "ground_state": {"method": "r²SCAN", "program": "dft", "energy_above_hull_meV_per_atom": 0, "band_gap_eV": 2.0, "magnetic_order": "none"}, "notes_on_the_results": {"notes": ["Other k-points, in another valley or along a flat band, lie so near an edge in energy that whether the gap is direct is too close to tell. Taken at face value, the valence band is 0.03 eV lower at the zone-boundary point k = (1, 0, 0) than at the zone-boundary point k = (1, 0, −0.5), and the conduction band is about as high at a point near k = (0, 0.44, 0) as at the zone-boundary point k = (0.5, 0.5, 0).", "In r²SCAN the valence-band top is at the zone-boundary point k = (1, 0, 0), where G₀W₀'s band is too near its own top to tell which is higher.", "In r²SCAN the conduction-band bottom is at a point near k = (0.07, 0.45, −0.29), where G₀W₀'s band is too near its own bottom to tell which is lower.", "In r²SCAN, G₀W₀'s two edge states lie 0.06 eV farther apart than r²SCAN's own band edges.", "On 32 k-points, with the screening and the empty bands cut off at 100 eV, G₀W₀'s gap is an unconverged 3.89 eV between the final edge states. Extrapolating the mesh, from 15 and 32 points, changes that by −0.02 eV. The DFT code's own correction for the incomplete basis, taken from two further runs on that finer mesh, one without it and one with it and with the program's own choice of bands and screening cutoff, changes it by −0.07 eV. The numerical error is about ±0.25 eV, mostly from the basis. The basis's share of that error isn't measured for this crystal, but is taken as 40% of the correction, and at least 0.25 eV.", "The compact d levels of Ag and V converge very slowly with the basis in GW, so where they form a band edge, the gap rests on the DFT code's correction for that basis, and may be off by a few tenths of an eV. Its accuracy isn't established for V, where the error may be larger.", "As is usual, this G₀W₀ takes only the self-energy's diagonal, and linearises the quasiparticle equation. The weights Z are from the runs without the basis correction.", "The DFT code gives the quasiparticle levels and their correction for the basis, and our own scripts extrapolate them in k-points and interpolate them onto a denser mesh of k-points."]}, "run_times": {"this_property": ["G₀W₀@r²SCAN quasiparticle energies with their ground state (20 atoms, 15 k-points, 646 bands, 100 eV screening cutoff): 39 s on 4 vCPUs (AMD EPYC).", "G₀W₀@r²SCAN quasiparticle energies with their ground state (20 atoms, 32 k-points, 646 bands, 100 eV screening cutoff): 26 s on 16 vCPUs (AMD EPYC).", "r²SCAN single point with band energies, 2 runs (20 atoms, 36 k-points): 10 s (bands at 10 k-points) and 11 s (bands at 2 k-points) on 4 vCPUs (AMD EPYC).", "G₀W₀@r²SCAN quasiparticle energies without the basis correction, with their ground state (20 atoms, 32 k-points, 646 bands, 100 eV screening cutoff): 8.3 min on 4 vCPUs (Intel Xeon).", "G₀W₀@r²SCAN quasiparticle energies with the basis correction, with their ground state (20 atoms, 32 k-points, 437 bands, 101 eV screening cutoff): 8.9 min on 4 vCPUs (Intel Xeon).", "r²SCAN+SOC single point with band energies (20 atoms, 36 k-points, with a search for the band edges over many further k-points): 18 s on 16 vCPUs (AMD EPYC).", "Together these used 85 vCPU-minutes."]}}